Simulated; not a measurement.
{"formula": "Sr3Ta4O12F2", "space_group": "R-3m", "property": "shifts of the vibrations at Γ with pressure", "method": {"name": "harmonic modes at Γ, from force constants by perturbation theory in r²SCAN, in cells with 2% less and more volume, with the shape and atoms relaxed", "program": "The DFT code, with our own scripts for the modes and their slopes", "known_error": "In our tests on 14 insulators without moments, half of 62 measured slopes, all under 10 cm⁻¹ per GPa, were met within 0.4, and nine in ten within 1.1."}, "notes": ["A Grüneisen parameter is −d ln ν/d ln V, and a slope is that times the frequency over the bulk modulus, both at zero pressure and 0 K.", "A line whose frequency is imaginary or zero is given no shift.", "Under 50 cm⁻¹ neither a Grüneisen parameter nor a slope counts as a value, since a small error in the forces can change them much.", "In our tests, two codes' Grüneisen parameters differed by up to 0.15 for lines above 170 cm⁻¹, and mostly by up to 0.4 for those from 90 to 150, and none under 90 was compared. For a line near 90 cm⁻¹ that pressure softens fast, they were −5.9 and −4.4.", "Polar modes are taken at their transverse frequencies.", "A negative frequency is an imaginary one.", "The values leave out spin–orbit coupling.", "The remaining notes are on the crystal's structure and ground state.", "In a wide-gap oxide of Ti, V, Nb, Ta, Mo or W, the gap in r²SCAN is typically 0 to 15% below the measured edge of absorption, by our tests."], "caution": "Some of these results are doubtful; see the notes after them.", "structure": {"cell": {"a": 7.529, "c": 18.01}, "sites": [["Sr", "9d", 0.5, 0, 0.5], ["Ta", "3b", 0, 0, 0.5], ["Ta", "9e", 0.5, 0, 0], ["O", "18h", 0.121, 0.879, 0.6892], ["O", "18h", 0.1277, 0.8723, 0.4404], ["F", "6c", 0, 0, 0.1238]], "relaxed_in": "r²SCAN", "starting_structure": "a calculated one from the Materials Project"}, "values": {"highest_mode_slope_cm-1_per_GPa": 6.2, "highest_mode_gruneisen_parameter": 1.02, "least_gruneisen_parameter_of_modes_from_50_cm-1": -0.29, "modes": [{"frequency_cm-1": -20, "symmetry": "A1u", "allowed_in": "neither Raman nor infrared", "gruneisen_parameter": null, "slope_cm-1_per_GPa": null, "kinetic_energy_and_motion": "Ta 96%"}, {"frequency_cm-1": 27, "symmetry": "Eu", "allowed_in": "infrared", "gruneisen_parameter": null, "slope_cm-1_per_GPa": null, "kinetic_energy_and_motion": "Ta 58%, Sr 28%"}, {"frequency_cm-1": 56, "symmetry": "Eu", "allowed_in": "infrared", "gruneisen_parameter": 3.7, "slope_cm-1_per_GPa": 1.4, "kinetic_energy_and_motion": "Ta 49%, Sr 44%"}, {"frequency_cm-1": 89, "symmetry": "Eu", "allowed_in": "infrared", "gruneisen_parameter": 3.2, "slope_cm-1_per_GPa": 2.0, "kinetic_energy_and_motion": "Ta 52%, Sr 43%"}, {"frequency_cm-1": 91, "symmetry": "A2u", "allowed_in": "infrared", "gruneisen_parameter": 1.5, "slope_cm-1_per_GPa": 1.0, "kinetic_energy_and_motion": "Ta 47%, Sr 36%"}, {"frequency_cm-1": 91, "symmetry": "A1u", "allowed_in": "neither Raman nor infrared", "gruneisen_parameter": 4.8, "slope_cm-1_per_GPa": 3.0, "kinetic_energy_and_motion": "Sr 96%"}, {"frequency_cm-1": 113, "symmetry": "Eu", "allowed_in": "infrared", "gruneisen_parameter": 0.9, "slope_cm-1_per_GPa": 0.7, "kinetic_energy_and_motion": "Sr 65%, Ta 23%"}, {"frequency_cm-1": 124, "symmetry": "A2u", "allowed_in": "infrared", "gruneisen_parameter": 1.6, "slope_cm-1_per_GPa": 1.4, "kinetic_energy_and_motion": "F 48%, Sr 45%"}, {"frequency_cm-1": 132, "symmetry": "Eu", "allowed_in": "infrared", "gruneisen_parameter": 4.6, "slope_cm-1_per_GPa": 4.2, "kinetic_energy_and_motion": "Sr 39%, O 38%, Ta 21%"}, {"frequency_cm-1": 160, "symmetry": "A2u", "allowed_in": "infrared", "gruneisen_parameter": 2.9, "slope_cm-1_per_GPa": 3.2, "kinetic_energy_and_motion": "O 44%, Ta 28%, Sr 26%"}, {"frequency_cm-1": 167, "symmetry": "Eu", "allowed_in": "infrared", "gruneisen_parameter": 1.8, "slope_cm-1_per_GPa": 2.0, "kinetic_energy_and_motion": "Ta 39%, O 32%, Sr 29%"}, {"frequency_cm-1": 217, "symmetry": "A1g", "allowed_in": "Raman", "gruneisen_parameter": 1.75, "slope_cm-1_per_GPa": 2.6, "kinetic_energy_and_motion": "F 99%"}, {"frequency_cm-1": 231, "symmetry": "Eu", "allowed_in": "infrared", "gruneisen_parameter": 0.86, "slope_cm-1_per_GPa": 1.4, "kinetic_energy_and_motion": "O 96%"}, {"frequency_cm-1": 249, "symmetry": "A1u", "allowed_in": "neither Raman nor infrared", "gruneisen_parameter": 2.63, "slope_cm-1_per_GPa": 4.5, "kinetic_energy_and_motion": "O 99%"}, {"frequency_cm-1": 257, "symmetry": "Eg", "allowed_in": "Raman", "gruneisen_parameter": -0.12, "slope_cm-1_per_GPa": -0.2, "kinetic_energy_and_motion": "O 100%"}, {"frequency_cm-1": 261, "symmetry": "A2g", "allowed_in": "neither Raman nor infrared", "gruneisen_parameter": 0.58, "slope_cm-1_per_GPa": 1.0, "kinetic_energy_and_motion": "O 100%"}, {"frequency_cm-1": 271, "symmetry": "A2u", "allowed_in": "infrared", "gruneisen_parameter": 0.28, "slope_cm-1_per_GPa": 0.5, "kinetic_energy_and_motion": "Ta 93%"}, {"frequency_cm-1": 286, "symmetry": "Eu", "allowed_in": "infrared", "gruneisen_parameter": -0.29, "slope_cm-1_per_GPa": -0.6, "kinetic_energy_and_motion": "O 82%, Ta 16%"}, {"frequency_cm-1": 299, "symmetry": "A2u", "allowed_in": "infrared", "gruneisen_parameter": 0.98, "slope_cm-1_per_GPa": 2.0, "kinetic_energy_and_motion": "Sr 56%, F 23%"}, {"frequency_cm-1": 304, "symmetry": "A2u", "allowed_in": "infrared", "gruneisen_parameter": 0.81, "slope_cm-1_per_GPa": 1.7, "kinetic_energy_and_motion": "O 42%, Ta 37%"}, {"frequency_cm-1": 310, "symmetry": "Eu", "allowed_in": "infrared", "gruneisen_parameter": 2.47, "slope_cm-1_per_GPa": 5.3, "kinetic_energy_and_motion": "O 56%, Ta 40%; stretches Ta–O"}, {"frequency_cm-1": 320, "symmetry": "Eg", "allowed_in": "Raman", "gruneisen_parameter": 0.66, "slope_cm-1_per_GPa": 1.5, "kinetic_energy_and_motion": "O 100%"}, {"frequency_cm-1": 321, "symmetry": "A1g", "allowed_in": "Raman", "gruneisen_parameter": 0.76, "slope_cm-1_per_GPa": 1.7, "kinetic_energy_and_motion": "O 100%"}, {"frequency_cm-1": 347, "symmetry": "A2u", "allowed_in": "infrared", "gruneisen_parameter": 0.94, "slope_cm-1_per_GPa": 2.2, "kinetic_energy_and_motion": "O 86%"}, {"frequency_cm-1": 353, "symmetry": "Eg", "allowed_in": "Raman", "gruneisen_parameter": 1.1, "slope_cm-1_per_GPa": 2.7, "kinetic_energy_and_motion": "O 100%"}, {"frequency_cm-1": 358, "symmetry": "Eu", "allowed_in": "infrared", "gruneisen_parameter": 0.3, "slope_cm-1_per_GPa": 0.7, "kinetic_energy_and_motion": "F 75%, Sr 23%"}, {"frequency_cm-1": 365, "symmetry": "Eg", "allowed_in": "Raman", "gruneisen_parameter": 0.15, "slope_cm-1_per_GPa": 0.4, "kinetic_energy_and_motion": "F 92%"}, {"frequency_cm-1": 401, "symmetry": "A2u", "allowed_in": "infrared", "gruneisen_parameter": 0.17, "slope_cm-1_per_GPa": 0.5, "kinetic_energy_and_motion": "O 98%"}, {"frequency_cm-1": 404, "symmetry": "Eu", "allowed_in": "infrared", "gruneisen_parameter": 0.94, "slope_cm-1_per_GPa": 2.6, "kinetic_energy_and_motion": "O 65%, Ta 33%"}, {"frequency_cm-1": 456, "symmetry": "A1g", "allowed_in": "Raman", "gruneisen_parameter": 0.38, "slope_cm-1_per_GPa": 1.2, "kinetic_energy_and_motion": "O 99%"}, {"frequency_cm-1": 469, "symmetry": "Eg", "allowed_in": "Raman", "gruneisen_parameter": 0.76, "slope_cm-1_per_GPa": 2.5, "kinetic_energy_and_motion": "O 93%"}, {"frequency_cm-1": 491, "symmetry": "A1u", "allowed_in": "neither Raman nor infrared", "gruneisen_parameter": 2.73, "slope_cm-1_per_GPa": 9.2, "kinetic_energy_and_motion": "O 100%; stretches Ta–O"}, {"frequency_cm-1": 509, "symmetry": "Eu", "allowed_in": "infrared", "gruneisen_parameter": 1.58, "slope_cm-1_per_GPa": 5.5, "kinetic_energy_and_motion": "O 95%; stretches Ta–O"}, {"frequency_cm-1": 517, "symmetry": "A1g", "allowed_in": "Raman", "gruneisen_parameter": 0.7, "slope_cm-1_per_GPa": 2.5, "kinetic_energy_and_motion": "O 100%"}, {"frequency_cm-1": 525, "symmetry": "A2u", "allowed_in": "infrared", "gruneisen_parameter": 1.54, "slope_cm-1_per_GPa": 5.6, "kinetic_energy_and_motion": "O 94%; stretches Ta–O"}, {"frequency_cm-1": 581, "symmetry": "Eu", "allowed_in": "infrared", "gruneisen_parameter": 1.97, "slope_cm-1_per_GPa": 7.9, "kinetic_energy_and_motion": "O 99%; stretches Ta–O"}, {"frequency_cm-1": 601, "symmetry": "A2g", "allowed_in": "neither Raman nor infrared", "gruneisen_parameter": 2.34, "slope_cm-1_per_GPa": 9.7, "kinetic_energy_and_motion": "O 100%; stretches Ta–O"}, {"frequency_cm-1": 637, "symmetry": "Eg", "allowed_in": "Raman", "gruneisen_parameter": 1.84, "slope_cm-1_per_GPa": 8.1, "kinetic_energy_and_motion": "O 100%; stretches Ta–O"}, {"frequency_cm-1": 877, "symmetry": "Eg", "allowed_in": "Raman", "gruneisen_parameter": 1.18, "slope_cm-1_per_GPa": 7.1, "kinetic_energy_and_motion": "O 100%; stretches Ta–O"}, {"frequency_cm-1": 888, "symmetry": "A1g", "allowed_in": "Raman", "gruneisen_parameter": 1.02, "slope_cm-1_per_GPa": 6.2, "kinetic_energy_and_motion": "O 100%; stretches Ta–O"}], "bulk_modulus_GPa": 145, "percent_change_of_axes_for_1_percent_of_volume": {"a": 0.34, "c": 0.32}}, "ground_state": {"method": "r²SCAN", "program": "dft", "energy_above_hull_meV_per_atom": 23, "magnetic_order": "none"}, "notes_on_the_results": {"notes": ["The line at 27 cm⁻¹ would turn imaginary within the range of volume, so its slope holds only close to the relaxed crystal.", "The lowest frequency is too near zero to tell whether the crystal would distort, since for such a vibration a real one under 20 cm⁻¹ can't be told from an imaginary one.", "Its harmonic spectrum, by frozen waves, has a mode of 19i cm⁻¹ at Γ, so the crystal may distort at 0 K, and all of this is for the undistorted structure."]}, "run_times": {"this_property": ["r²SCAN relaxation in a fixed cell, 5 runs (21 atoms, 5×5×5 k-mesh): from 10 s (2 steps) to 13 s (3 steps) on 16 vCPUs (AMD EPYC), summing to 57 s.", "r²SCAN DFPT Γ-point phonons with their ground state, 3 runs (21 atoms, 3×3×3 k-mesh): 32 to 46 s each on 16 vCPUs (Intel Xeon), summing to 2.0 min.", "Together these used 48 vCPU-minutes."]}}